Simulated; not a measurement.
{"formula": "Cs2LiCu2Br6", "space_group": "C2/m", "property": "Bader charges", "method": {"name": "r²SCAN+U+rVV10 (U = 3 eV on Cu), with Bader's analysis of the density", "program": "our DFT code", "known_error": "In our tests on over 100 crystals, our DFT code's and VASP's mean charges of an element differed by 0.01 e in the median, and by about 0.3 e at most, in perchlorates, where our DFT code's match a calculation with all the electrons."}, "notes": ["Sites are numbered by element in the order of the structure's list, and are given only where an element's atoms differ by 0.05 e or more.", "A Bader charge is not an oxidation state: in a salt it's usually smaller, and in an alloy it also counts how the atoms share the space.", "Our own script averages the atoms' charges, and gives any maximum of the density on a bond between two like atoms of a non-metal or metalloid to those atoms.", "The remaining notes are on the crystal's structure and ground state.", "r²SCAN+U+rVV10 can choose the wrong magnetic order, or give one to a crystal that really has none."], "caution": "The crystal's structure or ground state is in some doubt; see the notes after the results.", "structure": {"cell": {"a": 13.073, "b": 7.845, "c": 8.724, "beta": 132.55}, "sites": [["Cs", "4i", 0.2393, 0, 0.7592], ["Li", "2a", 0, 0, 0], ["Cu", "4i", 0.5147, 0, 0.3639], ["Br", "4i", 0.2894, 0, 0.2627], ["Br", "8j", 0.0231, 0.2304, 0.2466]], "relaxed_in": "r²SCAN+U+rVV10 (U = 3 eV on Cu)", "starting_structure": "a calculated one from the Alexandria database"}, "values": {"mean_charges_e": {"Cs": 0.86, "Li": 0.91, "Cu": 0.62, "Br": -0.64}, "charges_of_unlike_sites_e": {"Br1": -0.55, "Br2": -0.69}, "mean_basin_volumes_Å3": {"Cs": 38.5, "Li": 3.9, "Cu": 13.8, "Br": 36.8}}, "ground_state": {"method": "r²SCAN+U+rVV10", "program": "our DFT code", "energy_above_hull_meV_per_atom": 23, "magnetic_order": "antiferromagnetic", "kind_of_order_is_decided_in_this_method": false}, "notes_on_the_results": {"notes": ["The remaining notes are on the crystal's structure and ground state.", "The crystal's relaxation moved far from the starting structure.", "Where a spin is spread over several atoms, as here, the gap in r²SCAN+U+rVV10 was mostly from a tenth to nearly all of HSE06's in our tests."]}, "run_times": {"this_property": ["Our DFT code, r²SCAN+U+rVV10 single point with Bader charges (44 atoms, 96 k-points, spin-polarised): 6.8 min on 32 vCPUs (Intel Xeon)."]}}